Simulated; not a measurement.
{"formula": "Ca2NBr", "space_group": "R-3m", "property": "surface energy and band edges", "of": {"face": "(1 0 -1 4)", "termination": "Ca, with NBr at 0.27 Å beneath it as cut"}, "method": {"name": "r²SCAN on a slab, with HSE06 for the band edges that are marked so", "program": "dft", "known_error": "In our tests on ten faces, ionisation energies were on average 0.4 eV off in HSE06 and 0.8 in r²SCAN, and up to 1.1 and 1.7 too low (MgO), and seven faces' affinities 0.3 and 0.4 eV off on average, and up to 0.9 and 1.2; the surface energy is untested."}, "notes": ["The band edges are the crystal's own, and leave out the face's states in the gap.", "The cut breaks 6.7 Ca–Br (3.08 Å) and 6.7 Ca–N (2.46 Å) bonds per nm², for the two new faces together.", "The slab is bare and stoichiometric. A learned potential (PET-OMat) chose its cut and starting positions, from which r²SCAN relaxed it, with its middle held. A reconstruction may have been missed.", "The remaining notes are on the crystal's structure and ground state.", "The gap in r²SCAN is typically 20 to 30% too narrow, by our tests."], "structure": {"cell": {"a": 3.701, "c": 20.581}, "sites": [["Ca", "6c", 0, 0, 0.2744], ["N", "3a", 0, 0, 0], ["Br", "3b", 0, 0, 0.5]], "relaxed_in": "r²SCAN", "starting_structure": "a calculated one from the Materials Project", "slab": {"atoms": 32, "thickness_A": 21.8, "surface_cell": {"a": 3.7, "b": 8.08, "gamma": 90.0}}}, "values": {"surface_energy_J_per_m2": 0.5, "ionisation_energy_eV": 3.94, "electron_affinity_eV": 1.14, "ionisation_energy_hse06_eV": 4.4, "electron_affinity_hse06_eV": 0.84, "gap_at_face_eV": 2.66, "filled_surface_states_above_valence_top_eV": 0.14, "tensile_surface_stress_averaged_over_directions_N_per_m": 1.2, "outer_atoms_move_out_from_slab_middle_A": {"Ca": -0.13}}, "ground_state": {"method": "r²SCAN", "program": "dft", "energy_above_hull_meV_per_atom": 0, "magnetic_order": "none"}, "run_times": {"this_property": ["The learned potential PET-OMat, first guess at the structure, which DFT may not use (4 atoms): 7 s on 4 vCPUs (AMD EPYC).", "The learned potential PET-OMat, screening and relaxations of candidate slabs, 3 runs (at most 128 atoms): from 23 s (1 face) to 2.0 min (13 faces) on 16 vCPUs (AMD EPYC), summing to 3.1 min.", "r²SCAN relaxation in a fixed cell, 6 runs (cell with vacuum): from 10 s (16 atoms, 15 k-points, 5 steps) to 36 s (56 atoms, 9 k-points, 4 steps) on 16 vCPUs (AMD EPYC), summing to 1.9 min.", "r²SCAN single point, 9 runs: from 6 s (4 atoms, 162 k-points) to 43 s (24 atoms, 24 k-points, cell with vacuum) on 4 vCPUs, summing to 3.4 min.", "r²SCAN single point, 3 runs (cell with vacuum): from 17 s (32 atoms, 18 k-points) to 20 s (56 atoms, 9 k-points) on 16 vCPUs (AMD EPYC), summing to 54 s.", "r²SCAN single point with band energies, 3 runs (cell with vacuum): from 25 s (24 atoms, 24 k-points, bands at 26 k-points) to 51 s (56 atoms, 9 k-points, bands at 20 k-points) on 16 vCPUs (AMD EPYC), summing to 1.7 min.", "r²SCAN single point with band energies, 2 runs (4 atoms, bands at 1 k-point): 5 s (108 k-points) and 5 s (100 k-points) on 4 vCPUs (AMD EPYC).", "HSE06 single point with band energies (4 atoms, 108 k-points, bands at 1 k-point): 6 s on 16 vCPUs (AMD EPYC).", "HSE06 single point, 3 runs (cell with vacuum): from 17 s (16 atoms, 8 k-points) to 60 s (40 atoms, 4 k-points) on 16 vCPUs (AMD EPYC), summing to 1.7 min.", "Together these used 2.8 vCPU-hours.", "These runs were for 3 cuts of its faces together."]}}